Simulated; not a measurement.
{"formula": "CdZnO2", "space_group": "Cm", "property": "electric field gradients and quadrupole couplings", "method": {"name": "r²SCAN", "program": "dft", "known_error": "In our tests on 74 crystals, 83 quadrupole couplings of various elements lay typically 10% from the measured ones, and within 25% four times in five, though small ones can be far off."}, "notes": ["The gradients are for atoms at rest. Vzz is the tensor's principal value of largest size. A coupling is the size of eQVzz/h, for the isotope's tabulated quadrupole moment Q (Stone, IAEA, INDC(NDS)-0833, 2021). A site's number counts its element's sites in the structure's order.", "The remaining notes are on the crystal's structure and ground state.", "The gap of an oxide of Zn, Cd, In or tetravalent Sn in r²SCAN is often half the real one."], "caution": "Some of these results are doubtful; see the notes after them.", "values": {"sites": {"Cd1": {"Vzz_1e21_V_per_m2": 4.3, "asymmetry": 0.09}, "Cd2": {"Vzz_1e21_V_per_m2": 3.81, "asymmetry": 0.51}, "Zn1": {"Vzz_1e21_V_per_m2": -6.58, "asymmetry": 0.3, "Vzz_axis": "towards a neighbouring O", "isotope": "67Zn", "quadrupole_coupling_size_MHz": 19.4, "highest_NQR_line_MHz": 5.73}, "Zn2": {"Vzz_1e21_V_per_m2": 2.59, "asymmetry": 0.07, "Vzz_axis": "along b", "isotope": "67Zn", "quadrupole_coupling_size_MHz": 7.65, "highest_NQR_line_MHz": 2.29}, "O1": {"Vzz_1e21_V_per_m2": 1.96, "asymmetry": 0.92, "isotope": "17O", "quadrupole_coupling_size_MHz": 1.21, "highest_NQR_line_MHz": 0.325}, "O2": {"Vzz_1e21_V_per_m2": -3.69, "asymmetry": 0.75, "isotope": "17O", "quadrupole_coupling_size_MHz": 2.29, "highest_NQR_line_MHz": 0.63}, "O3": {"Vzz_1e21_V_per_m2": -0.55, "asymmetry": 0.32, "isotope": "17O", "quadrupole_coupling_size_MHz": 0.342, "highest_NQR_line_MHz": 0.101}, "O4": {"Vzz_1e21_V_per_m2": -2.68, "asymmetry": 0.71, "isotope": "17O", "quadrupole_coupling_size_MHz": 1.66, "highest_NQR_line_MHz": 0.461}}}, "structure": {"cell": {"a": 12.443, "b": 3.156, "c": 5.298, "beta": 89.41}, "sites": [["Cd", "2a", 0, 0, 0], ["Cd", "2a", 0.2399, 0, 0.0548], ["Zn", "2a", 0.3644, 0, 0.4908], ["Zn", "2a", 0.6288, 0, 0.538], ["O", "2a", 0.2176, 0, 0.6429], ["O", "2a", 0.4862, 0, 0.7007], ["O", "2a", 0.615, 0, 0.1701], ["O", "2a", 0.8548, 0, 0.2432]], "relaxed_in": "r²SCAN", "starting_structure": "a calculated one from the Alexandria database"}, "ground_state": {"method": "r²SCAN", "program": "dft", "energy_above_hull_meV_per_atom": 85, "magnetic_order": "none"}, "notes_on_the_results": {"notes": ["Where the asymmetry is near 1, Vzz's sign and axis say little.", "The remaining notes are on the crystal's structure and ground state.", "Another structure of this formula, one from Alexandria in space group Pna2_1, lies 44 meV per atom below the crystal."]}, "run_times": {"this_property": ["r²SCAN single point with electric field gradients (8 atoms, 360 k-points): 21 s on 4 vCPUs (AMD EPYC)."]}}